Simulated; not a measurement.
{"formula": "Rb2Li14Pb3O14", "space_group": "Immm", "property": "point defect", "of": {"defect": "Li on Rb's site"}, "method": {"name": "DD-RSH-CAM supercell at one k-point, with the atoms held where r²SCAN left them after a search in PBEsol, and corrected for its size", "program": "VASP 6.6.1, with our DFT code for the band gap and the permittivities, and pydefect 0.10.1 for the correction"}, "notes": ["Charges from +2 to −2 were calculated, in a supercell of 132 atoms whose images lie 10.8 Å apart. There, at one mean-value k-point, away from Γ, VASP relaxed 16 defect structures with PBEsol, and then, with r²SCAN, the best at each charge that the defect held. A relaxation stops, often at its first step in the second functional, once it is predicted to gain under 4 meV more in the first or 8 meV in the second, and that gain is counted. One that runs out of steps may have up to 50 meV left. The size correction (after Kumagai and Oba) uses a static permittivity of 8.5 to 14.4 by axis.", "An electron that might trap itself beside it wasn't sought. This Li has no valence electron left to give once the defect's charge is 0, so at +2 the further holes are on the host's atoms. Only the nearest neighbours are listed, so longer bonds may be left out.", "In our tests on nine oxides of Zn, Cd or main-group metals, DD-RSH-CAM's gap was always wider than the measured one, by 0.7 eV on average. So this gap may be too wide, and levels may lie nearer one edge or both than is given.", "The remaining notes are on the crystal's structure and ground state.", "The gap in r²SCAN is typically 20 to 30% too narrow, by our tests."], "caution": "Some of these results are doubtful; see the notes after them.", "structure": {"cell": {"a": 7.27, "b": 7.958, "c": 12.837}, "sites": [["Rb", "4e", 0.2671, 0, 0], ["Li", "4g", 0, 0.3421, 0], ["Li", "8l", 0, 0.3547, 0.2688], ["Li", "16o", 0.2273, 0.344, 0.1345], ["Pb", "2c", 0.5, 0.5, 0], ["Pb", "4i", 0, 0, 0.228], ["O", "4f", 0.2048, 0.5, 0], ["O", "8l", 0, 0.187, 0.3728], ["O", "8l", 0, 0.2184, 0.1289], ["O", "8m", 0.2915, 0, 0.2497]], "relaxed_in": "r²SCAN", "starting_structure": "a calculated one from the Materials Project"}, "values": {"host_band_gap_eV": 5.01, "stable_charges": null, "transition_levels": [{"charges": "+2/+1", "above_valence_band_eV": null, "below_conduction_band_eV": null}, {"charges": "+1/0", "above_valence_band_eV": null, "below_conduction_band_eV": null}]}, "ground_state": {"method": "r²SCAN", "program": "our DFT code", "energy_above_hull_meV_per_atom": 0, "magnetic_order": "none"}, "notes_on_the_results": {"notes": ["VASP then ran DD-RSH-CAM on three of the defect's structures and on the perfect cell, with the atoms held. Those are the states that were stable in r²SCAN or might become so, and the hybrid hasn't tested any other charge. The valence-band top is the perfect cell's highest level, moved by r²SCAN's step from its k-point to the true top, and the gap of 5.0 eV is DD-RSH-CAM's by our DFT code. These values leave out spin–orbit coupling, which widens the ground state's gap by 0.02 eV. DD-RSH-CAM's share of exact exchange falls from 100% at short range to 29% at long range, which is the inverse of the crystal's electronic permittivity, and is half way between at 0.4 Å.", "The study in r²SCAN has these doubts. A hole traps itself beside it by 0.66 eV, and in the perfect crystal by 0.61 eV, so the defect hardly binds it, and the energy and levels at a charge of +1 aren't counted. The hybrid ran only on its structures, so a level beside a charge of +1 isn't settled here either.", "As the Fermi level rises through the gap, the defect's charge seems to go from +2 to +1, then 0. (+2/+1) isn't settled, and came out 1.22 eV above the valence-band top and 3.79 eV below the conduction-band bottom. (+1/0) isn't settled, and came out 1.55 eV above the valence-band top and 3.46 eV below the conduction-band bottom. No negative state was found to be stable in the gap.", "Counting from the valence-band top, the study from r²SCAN's energies, in HSE06's gap of 3.4 eV, has (+1/0) at 0.66 eV. That puts (+1/0) 2.76 eV below HSE06's conduction-band bottom. That study's energy at a charge of +1 isn't plain r²SCAN's, whose self-interaction tends to spread a carrier. The trapped hole's energy is taken from its orbital, as calculated in the same structure without that carrier. Not all of that study's levels are settled.", "At a charge of 0, it has 4 O at 1.99 to 2.64 Å, 4 Li at 2.50 to 3.12 Å and 2 Pb at 3.01 Å, where Rb had 10 O at 3.09 to 3.43 Å, 10 Li at 3.25 to 3.61 Å, 1 Rb at 3.39 Å and 2 Pb at 3.51 Å (of which 1 Rb is now 4.25 Å away, 6 Li are now 3.63 to 4.57 Å away and 6 O are now 3.64 to 4.58 Å away), and lies 1.5 Å off the site. At a charge of +1, with one unpaired electron and 84% of the atoms' spin on one O, it has 4 O at 2.00 to 2.55 Å, 4 Li at 2.55 to 3.15 Å and 2 Pb at 2.98 to 3.07 Å, where Rb had 10 O at 3.09 to 3.43 Å, 10 Li at 3.25 to 3.61 Å, 1 Rb at 3.39 Å and 2 Pb at 3.51 Å (of which 1 Rb is now 4.33 Å away, 6 Li are now 3.57 to 4.67 Å away and 6 O are now 3.65 to 4.54 Å away), and lies 1.5 Å off the site. At a charge of +2, it has 4 O at 2.02 to 2.08 Å, 3 Li at 2.49 to 3.07 Å and 2 Pb at 3.05 Å, where Rb had 10 O at 3.09 to 3.43 Å, 10 Li at 3.25 to 3.61 Å, 1 Rb at 3.39 Å and 2 Pb at 3.51 Å (of which 1 Rb is now 4.22 Å away, 7 Li are now 3.58 to 4.57 Å away and 6 O are now 3.56 to 4.57 Å away), and lies 1.5 Å off the site, and 2 O atoms have moved 0.9 to 1.0 Å towards the defect's site, and two O have formed a bond of 1.55 Å.", "At a charge of +2, DD-RSH-CAM leaves a force of 1.7 eV/Å, net of any in the perfect cell, on an atom, so that state might gain up to some tenths of an eV by relaxing. With self-interaction taken out, the study in r²SCAN traps a hole 0.66 eV from the valence-band top, at a charge of +1. Methods can differ by half an eV or more on such a carrier, even on one structure."], "on_the_method": {"known_error": "This sort of defect wasn't checked systematically, but donors' levels deeper than 0.1 eV were 0.4 eV from measured ones on average, and anion vacancies' 0.2 eV."}}, "run_times": {"this_property": ["Our DFT code, r²SCAN DFPT permittivity and Born charges with their ground state (33 atoms, 48 k-points, further k-points of its own for the field's response): 19 s on 16 vCPUs (AMD EPYC).", "Our DFT code, RPA@r²SCAN dielectric matrix at one q-point with its ground state (33 atoms, 3 k-points, 1,549 empty bands, 150 eV screening cutoff): 41 s on 16 vCPUs (AMD EPYC).", "Our DFT code, DD-RSH-CAM single point (33 atoms, 32 k-points): 3.8 min on 16 vCPUs (Intel Xeon).", "Our DFT code, DD-RSH-CAM's screened stand-in single point with band energies (33 atoms, 32 k-points, bands at 2 k-points): 4.5 min on 16 vCPUs (Intel Xeon).", "Our DFT code, r²SCAN single point (33 atoms, 32 k-points): 19 s on 4 vCPUs (AMD EPYC).", "Our DFT code, HSE06 single point with band energies (33 atoms, 32 k-points, bands at 2 k-points): 2.3 min on 16 vCPUs (AMD EPYC).", "Our DFT code, r²SCAN single point with band energies (33 atoms, 4×4×4 k-mesh, bands at 4 k-points): 7 s on 16 vCPUs (AMD EPYC).", "Our DFT code, r²SCAN DFPT Γ-point phonons, permittivity and Born charges with their ground state (33 atoms, 48 k-points, further k-points of its own for the field's response): 89 s on 16 vCPUs (AMD EPYC).", "pydefect, finite-size charge corrections, 23 runs: 2 to 14 s each on 4 vCPUs (AMD EPYC), summing to 1.9 min.", "Its runs, timed or not, include those on the perfect crystal, and the semilocal search for the defect's structures."]}}